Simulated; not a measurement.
{"title": "A matched pair for the selective deposition of HfO₂: HfCl₄, with Si(nPr)(OMe)₃ as the inhibitor, on Co(0001) and on SiO₂", "precursor": "HfCl₄ [hafnium tetrachloride]", "inhibitor": "Si(nPr)(OMe)₃ [trimethoxy(propyl)silane]", "co-reactant": "H₂O [water]", "series": ["Selective deposition: HfCl₄ [hafnium tetrachloride], after Si(nPr)(OMe)₃ [trimethoxy(propyl)silane], on two surfaces. The first is each member in turn, and the second is amorphous SiO₂ with 4.1 OH per nm²", "Selective deposition: HfCl₄ [hafnium tetrachloride], after each inhibitor, on two surfaces. The first is bare Co(0001), and the second is amorphous SiO₂ with 4.1 OH per nm²"], "method": "Plane-wave PAW DFT, on periodic slabs. Learned potentials quenched any glass and proposed the poses and paths, and r²SCAN+rVV10 refined the lowest, so it gives the structures, bond lengths and charges. The other functionals' energies are single points on those structures, with hybrids only where the slab has a gap. A lower pose or path may exist, and only a few sorts of first reaction were searched. On a layer those were up to three sorts at what is left of the surface, and one attack on the inhibitor.", "known_errors": "Such calculations failed our test of whether they predict a measured selectivity. A kinetic rule, which we fixed beforehand, turned their energies into a call of growth on one surface, on the other, or with no selectivity. It was right for 22 of 50 published cases (44%), where always saying “no selectivity” is right for 25. Of the 25 selective cases it got 6 and had 3 backwards, and it called 9 of the other 25 selective. Where all the functionals agreed it was right for 19 of 38. On 24 further cases it got 11, as does that same guess. This tests the slabs, the energies and that rule together, and says nothing of any one energy's accuracy. The simpler comparisons of rates that are given here weren't tested themselves, and neither they nor the methods' agreement should be read as a forecast of whether or where a film grows. Each surface is one small, ideal patch, which is taken to stay as it is. A rate is that of the most reactive site that was found, however scarce, so a face with few such sites can seem as reactive as one with many. Steps, grain boundaries, dirt, later reactions, the precursor's decomposition in the gas and the growth of nuclei are left out, so a ratio of first steps' rates isn't a film's selectivity. This method's transition states missed our check against measurements: r²SCAN+rVV10 put 18 of 19, mostly of small molecules on silicon and metals, lower against the gas than experiments do, and was off by 0.38 eV on average (76% of their mean size, or 3.7 decades in a rate at 250 °C), and rev-vdW-DF2 by 0.30 eV (59%). A second check judged r²SCAN+rVV10's mean errors by pass marks that we fixed beforehand. Its measurements are mostly of small molecules, and its desorptions mostly of weakly bound ones, near 200 K. The 55 free-energy barriers to desorption from metals were 22% off, mostly too high, which passes, but is no better than guessing one value for all (rev-vdW-DF2 was 30% off, mostly too low, and misses). Without Au and Ag r²SCAN+rVV10's error is 32%, which would miss. The 31 on bare oxides and graphite were 18% off, which passes (rev-vdW-DF2 was 29% off, and misses). The 20 prefactors of desorption were 1.5 decades off, mostly too high, which only just passes, but is no better than guessing one value for all. The 16 free-energy barriers to a first reaction on metals were 26% off, mostly too low, which misses (rev-vdW-DF2 was 26% off, mostly too low, and misses). The 14 free-energy barriers to a layer's decomposition on metals were 51% off, mostly too high, which misses, and is no better than guessing one value for all (rev-vdW-DF2 was 50% off, and misses). The worst was four times too high, in a perfect layer that left its fragments no free site, and 3 more layers gave no value. The 10 chances that a precursor reacts at a collision were 4.2 decades off, too high in 8, which misses, and is no better than guessing one value for all (rev-vdW-DF2 was 4.0 decades off, too high in 8, and misses). About half of those references are our estimates from the dose that saturates a face, whereas the calculation is for its best site. The 12 chances that H₂ or CH₄ reacts at a collision with a metal were 1.6 decades off, too high in 12, which passes (rev-vdW-DF2 was 1.0 decades off, too high in 10, and passes). The 43 full layers' densities were 27% off, which misses. On metals the outcome was right for 42 of 43 molecules that react on heating, and 18 of 27 that leave whole, which misses. Another 5 of its slowest cases hadn't ended. No rate was checked for a precursor of Mo, Ru or Hf, on a native oxide, or for any precursor on a layer. The SiO₂ slab isn't in its lowest form. The values here count from the slab as it was prepared, unless they say otherwise.", "definitions": "Energies are electronic ones, in eV, with no zero-point term. A binding energy, a top and a reaction energy count from the surface and the molecule apart, and are negative where they lie lower. A reaction's top is its highest saddle, or what stands in for one, and its products may lie higher still. Its barrier is that top above the whole molecule's bound state, as it's given. No barrier was searched between that state and the gas or a path's start, so the desorption barrier is taken as the binding's size. A reaction's values are those of the site where its path was followed, and its product may lie lower at another. A table of the fastest reaction's rates takes each method's own fastest at each temperature. But on a layer each reaction's way in from the gas was followed too, and gives the top where it's the harder step. A layer's loss counts from the intact layer, with any co-reactant apart. It's that of one of the better-held molecules, so a weaker one may go sooner, and the last ones later. A method that has no value for it is given r²SCAN+rVV10's in the fates. Those and the uptakes are a freshly dosed layer's, before any co-reactant. A star marks what is bound to the surface, and ·H a molecule or ligand that has taken up a hydrogen.", "rates": {"about": "Rates are by transition-state theory, from each named method's energies on r²SCAN+rVV10's structures, with a value for each temperature. The spread is the range of the methods' logarithms. rev-vdW-DF2 and optB88-vdW are close kin, so their agreement shows little. Gases are ideal, with their translation, rigid rotation, symmetry number and spin. Calculated vibrations are r²SCAN+rVV10's harmonic ones, of the whole molecule and of the surface's light atoms that it engages. A small imaginary one counts as real, and any under 50 cm⁻¹ is raised to that. Vibrations from the clean face are r²SCAN+rVV10's harmonic ones for the same sort of state without the inhibitor, so they leave out any entropy that crowding takes. Estimated vibrations come from a rule of ours, which turns a gas's rigid motions into soft vibrations and is fitted to calculated ones, so their prefactors are only typical ones. On 919 calculated states, most of them outside that fit, it misses the free energy's thermal part by 12% on average (about 13-fold in a rate at 280 °C), and by far more with bulky ligands, so it's shifted to match a like calculated state where there is one. Every site is taken to cover 0.2 nm², to match the calculated one, to ignore its neighbours and to trap each molecule that strikes it while it's empty. Desorption follows from that by detailed balance. “At once” marks a constant over kT/h, about 10¹³ s⁻¹, where this theory fails and no spread is given. A reaction's rate is how fast an unreacted site is converted for good, if that were its only reaction. A product can fall back until its by-product leaves, or until a further step uses it up, which is assumed to take a second. Only the time that a site spends unreacted is counted, so a rate can exceed that step's. A layer's group that leaves as a molecule counts as lost only once it's in the gas. An H atom that splits off an arriving molecule on a metal is assumed not to return. The rate includes the wait for a molecule, so it can't exceed the collisions, and methods that all reach that limit may still differ on the barrier. Tunnelling, other conformers and a weakly bound molecule's free gliding are left out, so the spread isn't the whole error. These are single steps on an ideal face, and not rates of growth.", "celsius": [150, 250, 350], "pressures_Pa": {"precursor": 10, "inhibitor": 100, "co-reactant": 100}}, "surfaces": {"Co(0001)": {"is": "bare Co(0001)", "work_function_eV": {"r²SCAN+rVV10": 5.11}}, "SiO₂": {"is": "amorphous SiO₂ with 4.1 OH per nm²", "note": "This is one patch of 1.5 nm² of one glass, whose sites differ from each other and from other patches'. It has strained small rings, and hollows about 5 Å deep.", "slab's_band_edges_from_the_vacuum_eV": {"r²SCAN+rVV10": {"highest_filled": -8.15, "lowest_empty": -1.93}, "HSE06-D3(BJ)": {"highest_filled": -9.09, "lowest_empty": -1.75}}}}, "precursor_on_the_clean_surfaces": {"Co(0001)": {"cell": "0.84 nm², 64 atoms before the gas, 3×3 k-points and 510 eV", "whole_molecule": {"held_by": "7 bonds between its Hf and the face's Co and 6 bonds between its Cl and the face's Co", "shortest_distances_Å": {"its Hf to the face's Co": 2.31, "its Cl to the face's Co": 2.52}, "its_most_stretched_bond": "Hf–Cl, by 11%", "bader_charge_of_the_bound_molecule_e": -0.55, "binding_energy_eV": {"r²SCAN+rVV10": -2.2, "rev-vdW-DF2": -1.86, "optB88-vdW": -1.86, "spread": "0.34 eV (15%)"}, "vibrations": "calculated", "desorption": {"log10_prefactor_per_second_at_250_C": 16.7, "log10_rate_constant_per_second": {"r²SCAN+rVV10": [-8.2, -3.4, -0.2], "rev-vdW-DF2": [-4.2, -0.2, 2.5], "optB88-vdW": [-4.2, -0.1, 2.5], "spread": [4.0, 3.3, 2.7]}}}, "fastest_reaction_by_r²SCAN+rVV10_at_250_C": {"equation": "HfCl₄ → HfCl₃* + Cl*", "doubts": ["Some of these results are doubtful; see the notes after them."], "sort": "scission of its Hf–Cl bond", "lengths_at_its_top_Å": {"Hf–Cl, parting": 2.64}, "bader_charge_of_the_gas's_atoms_at_its_end_e": -0.39, "reaction_energy_eV": {"r²SCAN+rVV10": -2.23, "rev-vdW-DF2": -1.85, "optB88-vdW": -1.87, "spread": "0.38 eV (17%)"}, "vibrations": "calculated", "log10_prefactor_per_second_at_250_C": 12.3, "notes_on_the_results": {"doubts": ["By r²SCAN+rVV10 at 250 °C its product mostly falls back, so its rate rests on the assumed further step, and would be higher if that is quicker, as when its parts move apart on the metal or one of them desorbs."]}}}, "SiO₂": {"whole_molecule": {"held_by": "2 bonds between its Hf and the face's O and 2 hydrogen bonds between its Cl and the face's H", "shortest_distances_Å": {"its Hf to the face's O": 2.32, "its Cl to the face's H": 2.36}, "its_most_stretched_bond": "Hf–Cl, by 6%", "bader_charge_of_the_bound_molecule_e": -0.04, "binding_energy_eV": {"r²SCAN+rVV10": -1.32, "rev-vdW-DF2": -1.03, "optB88-vdW": -1.28, "HSE06-D3(BJ)": -1.36, "ωB97M-V": -1.44, "spread": "0.41 eV (31%)"}, "vibrations": "calculated", "desorption": {"log10_prefactor_per_second_at_250_C": 17.4, "log10_rate_constant_per_second": {"r²SCAN+rVV10": [3.0, 5.7, 7.6], "rev-vdW-DF2": [6.4, 8.5, 9.9], "optB88-vdW": [3.5, 6.2, 8.0], "HSE06-D3(BJ)": [2.5, 5.4, 7.3], "ωB97M-V": [1.6, 4.6, 6.7], "spread": [4.8, 3.9, 3.2]}}}, "fastest_reaction_by_r²SCAN+rVV10_at_250_C": {"equation": "O–H* + HfCl₄ → O–HfCl₃* + HCl", "sort": "exchange of its Cl with the face's O–H", "lengths_at_its_top_Å": {"O–H, parting": 1.39, "H–Cl, forming": 1.43, "Hf–O, forming": 2.1}, "reaction_energy_with_the_by_product_in_the_gas_eV": {"r²SCAN+rVV10": -0.56, "rev-vdW-DF2": -0.43, "optB88-vdW": -0.59, "HSE06-D3(BJ)": -0.66, "ωB97M-V": -0.67, "spread": "0.24 eV (43%)"}, "desorption_barrier_of_the_by_product_eV": {"r²SCAN+rVV10": 0.5, "rev-vdW-DF2": 0.4, "optB88-vdW": 0.49, "HSE06-D3(BJ)": 0.43, "ωB97M-V": 0.49, "spread": "0.10 eV (20%)"}, "vibrations": "calculated", "log10_prefactor_per_second_at_250_C": 12.5}}}, "inhibitor_on_the_clean_surfaces": {"Co(0001)": {"whole_molecule": {"held_by": "2 bonds between its O and the face's Co", "shortest_distances_Å": {"its O to the face's Co": 2.17}, "bader_charge_of_the_bound_molecule_e": -0.06, "binding_energy_eV": {"r²SCAN+rVV10": -1.5, "rev-vdW-DF2": -1.16, "optB88-vdW": -1.34, "spread": "0.34 eV (23%)"}, "vibrations": "calculated", "desorption": {"log10_prefactor_per_second_at_250_C": 19.9, "log10_rate_constant_per_second": {"r²SCAN+rVV10": [2.9, 6.2, 8.4], "rev-vdW-DF2": [6.9, 9.4, 11.1], "optB88-vdW": [4.9, 7.8, 9.7], "spread": [4.0, 3.2, 2.7]}}}, "fastest_reaction_by_r²SCAN+rVV10_at_250_C": {"equation": "Si(nPr)(OMe)₃ → C₆H₁₅O₃Si* + H*, by C–H scission", "doubts": ["Some of these results are doubtful; see the notes after them."], "sort": "scission of one of its C–H bonds", "lengths_at_its_top_Å": {"C–H, parting": 1.62}, "bader_charge_of_the_gas's_atoms_at_its_end_e": -0.79, "reaction_energy_eV": {"r²SCAN+rVV10": -1.45, "rev-vdW-DF2": -1.09, "optB88-vdW": -1.12, "spread": "0.36 eV (25%)"}, "vibrations": "calculated", "log10_prefactor_per_second_at_250_C": 12.6, "notes_on_the_results": {"doubts": ["By r²SCAN+rVV10 at 250 °C its H could return within a second, so its rate holds only if that H is carried off.", "Its reaction energy is that of a lower form of the product, to which no way was calculated."]}}, "other_reactions": [{"equation": "Si(nPr)(OMe)₃ → Si(nPr)(OMe)₂* + OMe*", "doubts": ["Some of these results are doubtful; see the notes after them."], "r²SCAN+rVV10": {"reaction_energy_eV": -1.76}, "notes_on_the_results": {"doubts": ["At 250 °C its product mostly falls back.", "Another proposed path, which might be lower, came to nothing in DFT.", "A stretch of its way has no located saddle, and a higher one may lie there.", "Its reaction energy is that of a lower form of the product, to which no way was calculated."]}}]}, "SiO₂": {"whole_molecule": {"held_by": "2 hydrogen bonds between its O and the face's H", "shortest_distances_Å": {"its O to the face's H": 1.68}, "bader_charge_of_the_bound_molecule_e": 0.07, "binding_energy_eV": {"r²SCAN+rVV10": -1.42, "rev-vdW-DF2": -1.36, "optB88-vdW": -1.7, "HSE06-D3(BJ)": -1.54, "ωB97M-V": -1.47, "spread": "0.34 eV (24%)"}, "vibrations": "calculated", "desorption": {"log10_prefactor_per_second_at_250_C": 20.5, "log10_rate_constant_per_second": {"r²SCAN+rVV10": [4.8, 7.8, 9.9], "rev-vdW-DF2": [5.6, 8.5, 10.4], "optB88-vdW": [1.5, 5.2, 7.6], "HSE06-D3(BJ)": [3.4, 6.7, 8.9], "ωB97M-V": [4.3, 7.4, 9.5], "spread": [4.1, 3.3, 2.8]}}}, "fastest_reaction_by_r²SCAN+rVV10_at_250_C": {"equation": "O–H* + Si(nPr)(OMe)₃ → O–Si(nPr)(OMe)₂* + MeOH", "sort": "exchange of its OMe with the face's O–H", "lengths_at_its_top_Å": {"O–H, parting": 1.36, "Si–O, parting": 1.78, "H–O, forming": 1.08, "Si–O, forming": 2.09}, "reaction_energy_with_the_by_product_in_the_gas_eV": {"r²SCAN+rVV10": -0.9, "rev-vdW-DF2": -0.85, "optB88-vdW": -1.02, "HSE06-D3(BJ)": -1.0, "ωB97M-V": -0.91, "spread": "0.17 eV (19%)"}, "desorption_barrier_of_the_by_product_eV": {"r²SCAN+rVV10": 0.4, "rev-vdW-DF2": 0.32, "optB88-vdW": 0.43, "HSE06-D3(BJ)": 0.33, "ωB97M-V": 0.39, "spread": "0.11 eV (27%)"}, "vibrations": "calculated", "log10_prefactor_per_second_at_250_C": 12.0}}}, "inhibitor_layers": {"Co(0001)": {"molecules_in_the_cell": 2, "molecules_per_nm2": 1.4, "height_Å": 5.5, "bonds_to_the_face": {"Si–Co": {"for_each_molecule": 2.0, "mean_Å": 2.49}, "C–Co": {"for_each_molecule": 4.0, "mean_Å": 2.08}, "O–Co": {"for_each_molecule": 1.0, "mean_Å": 2.17}}, "share_of_the_face_hidden_from_above": 0.7, "widest_opening_from_above_Å": 3.4, "widest_opening_with_one_missing_Å": 6.9}, "SiO₂": {"form": "a layer of SiC₅H₁₃O₂ from Si(nPr)(OMe)₃, held by Si–O bonds, in place of some of the face's H (Si(nPr)(OMe)₃ + H* → SiC₅H₁₃O₂* + CH₄O)", "molecules_in_the_cell": 4, "molecules_per_nm2": 2.8, "height_Å": 4.7, "bonds_to_the_face": {"Si–O": {"for_each_molecule": 1.0, "mean_Å": 1.64}}, "hydrogen_bonds": {"the face's O–H to its O": {"for_each_molecule": 0.2, "mean_Å": 1.66}}, "share_of_the_face_hidden_from_above": 0.97, "widest_opening_from_above_Å": 0.7, "widest_opening_with_one_missing_Å": 4.2, "face's_protons_left_in_the_cell": {"O–H": 2}, "loss_by_heat": {"equation": "C₅H₁₃O₂Si* + H* → C₃H₈ + C₂H₆O₂Si*", "doubts": ["The step C₅H₁₃O₂Si* + H* → C₃H₈ + C₂H₆O₂Si* uses up a cell's 2 remaining acidic H, so by itself it can take at most 2 of its 4 molecules, and only thins the layer.", "Some of these results are doubtful; see the notes after them."], "reaction_energy_with_the_by_product_in_the_gas_eV": {"r²SCAN+rVV10": -0.63, "rev-vdW-DF2": -0.66, "optB88-vdW": -0.49, "HSE06-D3(BJ)": -0.66, "ωB97M-V": -0.55, "spread": "0.17 eV (27%)"}, "vibrations": "calculated", "log10_rate_per_molecule_per_second": {"r²SCAN+rVV10": [-17.2, -11.5, -7.6], "rev-vdW-DF2": [-16.5, -10.9, -7.1], "optB88-vdW": [-17.7, -11.9, -8.0], "HSE06-D3(BJ)": [-17.9, -12.1, -8.1], "ωB97M-V": [-19.4, -13.3, -9.1], "spread": [2.9, 2.4, 2.0]}, "notes_on_the_results": {"doubts": ["A stretch of its way has no located saddle, and a higher one may lie there.", "The step C₅H₁₃O₃Si* + H* → C₅H₁₄O₃Si uses up a cell's 2 remaining acidic H, so by itself it can take at most 2 of its 4 molecules, and only thins the layer.", "The layer is crowded, in that its weakest molecule gains 0.3 eV less than a lone one in r²SCAN+rVV10. Any one molecule's loss can relieve that, so a fast loss may only thin the layer."]}}, "loss_by_H₂O": {"equation": "C₅H₁₃O₂Si* + H₂O → C₅H₁₄O₃Si + H*", "doubts": ["Some of these results are doubtful; see the notes after them."], "reaction_energy_with_the_by_product_in_the_gas_eV": {"r²SCAN+rVV10": 1.01, "rev-vdW-DF2": 0.88, "optB88-vdW": 1.29, "HSE06-D3(BJ)": 1.08, "ωB97M-V": 1.17, "spread": "0.41 eV (41%)"}, "vibrations": "calculated", "log10_rate_per_molecule_per_second": {"r²SCAN+rVV10": [-9.8, -7.7, -6.3], "rev-vdW-DF2": [-10.0, -7.9, -6.5], "optB88-vdW": [-10.1, -8.0, -6.5], "HSE06-D3(BJ)": [-11.5, -9.1, -7.5], "ωB97M-V": [-11.2, -8.8, -7.3], "spread": [1.7, 1.4, 1.2]}, "notes_on_the_results": {"doubts": ["The layer is crowded, in that its weakest molecule gains 0.3 eV less than a lone one in r²SCAN+rVV10. Any one molecule's loss can relieve that, so a fast loss may only thin the layer."]}}, "notes_on_the_results": {"doubts": ["By r²SCAN+rVV10 this form wouldn't be taken up in 100 s at 100 Pa and then stay for a second, between 100 and 300 °C, so the layer may not form."]}}}, "precursor_on_a_full_layer": {"Co(0001)": {"doubts": ["Some of these results are doubtful; see the notes after them."], "not_searched": ["The products of an attack at the O that anchors the inhibitor, with a ligand going to the face's Co didn't keep their bonds as DFT relaxed them."], "whole_molecule": {"held_by": "bonding of its Hf to the face's Co and bonding of its Cl to the face's Co", "shortest_distances_Å": {"its Cl to the face's Co": 2.47, "its Hf to the face's Co": 2.38}, "height_of_its_Hf_above_the_undisturbed_layer's_highest_heavy_atom_Å": -2.5, "bader_charge_of_the_bound_molecule_e": -0.6, "binding_energy_eV": {"r²SCAN+rVV10": -2.34, "rev-vdW-DF2": -2.14, "optB88-vdW": -2.51, "spread": "0.37 eV (16%)"}, "vibrations": "estimated", "desorption": {"log10_prefactor_per_second_at_250_C": 16.3, "log10_rate_constant_per_second": {"r²SCAN+rVV10": [-10.3, -5.2, -1.7], "rev-vdW-DF2": [-7.9, -3.2, -0.1], "optB88-vdW": [-12.3, -6.8, -3.1], "spread": [4.4, 3.6, 3.0]}}}, "fastest_reaction_by_r²SCAN+rVV10_at_250_C": {"equation": "HfCl₄ → HfCl₃* + Cl*", "doubts": ["Some of these results are doubtful; see the notes after them."], "sort": "scission of its Hf–Cl bond", "reaction_energy_eV": {"r²SCAN+rVV10": -1.66, "rev-vdW-DF2": -1.41, "optB88-vdW": -1.52, "spread": "0.25 eV (15%)"}, "vibrations": "from the clean face and estimated", "notes_on_the_results": {"doubts": ["Its energy rises all the way to its products, with no transition state. By r²SCAN+rVV10 at 250 °C its product mostly falls back, so its rate rests on the assumed further step, and would be higher if that is quicker."]}}, "notes_on_the_results": {"doubts": ["The search moved inhibitors by up to 2.1 Å across the face, and the energies include that. No barrier to those moves was calculated, so the layer may block more than this shows."]}}, "SiO₂": {"note": "These take the layer as given, though r²SCAN+rVV10 doesn't show it to stay at 150 or 250 or 350 °C.", "whole_molecule": {"held_by": "bonding of its Hf to an inhibitor's O", "shortest_distances_Å": {"its Hf to an inhibitor's O": 2.26}, "height_of_its_Hf_above_the_undisturbed_layer's_highest_heavy_atom_Å": 0.4, "bader_charge_of_the_bound_molecule_e": -0.06, "binding_energy_eV": {"r²SCAN+rVV10": -0.94, "rev-vdW-DF2": -0.78, "optB88-vdW": -1.01, "HSE06-D3(BJ)": -0.94, "ωB97M-V": -1.05, "spread": "0.27 eV (29%)"}, "vibrations": "estimated", "desorption": {"log10_prefactor_per_second_at_250_C": 19.0, "log10_rate_constant_per_second": {"r²SCAN+rVV10": [7.6, 9.8, 11.3], "rev-vdW-DF2": [9.6, 11.4, 12.6], "optB88-vdW": [6.9, 9.2, 10.8], "HSE06-D3(BJ)": [7.7, 9.9, 11.4], "ωB97M-V": [6.3, 8.8, 10.4], "spread": [3.3, 2.6, 2.2]}}}, "fastest_reaction_by_r²SCAN+rVV10_at_250_C": {"equation": "O–H* + HfCl₄ → O–HfCl₃* + HCl", "doubts": ["Some of these results are doubtful; see the notes after them."], "sort": "exchange of its Cl with the face's O–H", "lengths_at_its_top_Å": {"O–H, parting": 1.07, "H–Cl, forming": 1.7, "Hf–O, forming": 2.22}, "reaction_energy_with_the_by_product_in_the_gas_eV": {"r²SCAN+rVV10": 0.27, "rev-vdW-DF2": 0.54, "optB88-vdW": 0.38, "HSE06-D3(BJ)": 0.27, "ωB97M-V": -0.01, "spread": "0.55 eV (204%)"}, "desorption_barrier_of_the_by_product_eV": {"r²SCAN+rVV10": 0.41, "rev-vdW-DF2": 0.32, "optB88-vdW": 0.44, "HSE06-D3(BJ)": 0.35, "ωB97M-V": 0.37, "spread": "0.12 eV (29%)"}, "vibrations": "calculated and from the clean face and estimated", "log10_prefactor_per_second_at_250_C": 13.1, "notes_on_the_results": {"doubts": ["Its saddle wasn't followed down to the reactants and the products."]}}, "other_reactions": [{"equation": "O–[C₅H₁₃O₂Si]* + HfCl₄ → O–HfCl₃* + [C₅H₁₃O₂Si]Cl, where the inhibitor's group is in square brackets", "doubts": ["Some of these results are doubtful; see the notes after them."], "r²SCAN+rVV10": {"reaction_energy_with_the_by_product_in_the_gas_eV": -0.13}, "notes_on_the_results": {"doubts": ["In the learned potential its products didn't keep the equation's bonds while they lay together on the surface, so only their energy apart is given.", "Other bonds changed too, or an inhibitor was pushed up, and the energies include that."]}}]}}, "precursor_on_a_layer_with_one_molecule_missing": {"Co(0001)": {"doubts": ["Some of these results are doubtful; see the notes after them."], "whole_molecule": {"held_by": "bonding of its Hf to the face's Co, bonding of its Hf to an inhibitor's O and bonding of its Cl to the face's Co", "shortest_distances_Å": {"its Cl to the face's Co": 2.4, "its Hf to an inhibitor's O": 2.16, "its Hf to the face's Co": 2.55}, "height_of_its_Hf_above_the_undisturbed_layer's_highest_heavy_atom_Å": -1.6, "bader_charge_of_the_bound_molecule_e": -0.34, "binding_energy_eV": {"r²SCAN+rVV10": -2.35, "rev-vdW-DF2": -2.11, "optB88-vdW": -2.2, "spread": "0.24 eV (10%)"}, "vibrations": "estimated", "desorption": {"log10_prefactor_per_second_at_250_C": 17.5, "log10_rate_constant_per_second": {"r²SCAN+rVV10": [-9.8, -4.6, -1.0], "rev-vdW-DF2": [-6.9, -2.2, 0.9], "optB88-vdW": [-7.9, -3.1, 0.2], "spread": [2.9, 2.4, 1.9]}}}, "notes_on_the_results": {"doubts": ["The search moved inhibitors by up to 2.1 Å across the face, and the energies include that. No barrier to those moves was calculated, so the layer may block more than this shows."]}}, "SiO₂": {"note": "These take the layer as given, though r²SCAN+rVV10 doesn't show it to stay at 150 or 250 or 350 °C.", "whole_molecule": {"held_by": "bonding of its Hf to the face's O", "shortest_distances_Å": {"its Hf to the face's O": 2.23}, "height_of_its_Hf_above_the_undisturbed_layer's_highest_heavy_atom_Å": -2.6, "bader_charge_of_the_bound_molecule_e": -0.07, "binding_energy_eV": {"r²SCAN+rVV10": -1.26, "rev-vdW-DF2": -1.04, "optB88-vdW": -1.33, "HSE06-D3(BJ)": -1.35, "ωB97M-V": -1.37, "spread": "0.33 eV (26%)"}, "vibrations": "estimated", "desorption": {"log10_prefactor_per_second_at_250_C": 17.6, "log10_rate_constant_per_second": {"r²SCAN+rVV10": [2.3, 5.3, 7.2], "rev-vdW-DF2": [5.0, 7.5, 9.1], "optB88-vdW": [1.5, 4.6, 6.7], "HSE06-D3(BJ)": [1.3, 4.4, 6.5], "ωB97M-V": [1.0, 4.2, 6.3], "spread": [4.0, 3.3, 2.8]}}}, "fastest_reaction_by_r²SCAN+rVV10_at_250_C": {"equation": "O–H* + HfCl₄ → O–HfCl₃* + HCl", "doubts": ["Some of these results are doubtful; see the notes after them."], "sort": "exchange of its Cl with the face's O–H", "lengths_at_its_top_Å": {"O–H, parting": 1.35, "H–Cl, forming": 1.43, "Hf–O, forming": 2.03}, "reaction_energy_with_the_by_product_in_the_gas_eV": {"r²SCAN+rVV10": -0.79, "rev-vdW-DF2": -0.67, "optB88-vdW": -0.93, "HSE06-D3(BJ)": -0.94, "ωB97M-V": -0.95, "spread": "0.28 eV (35%)"}, "desorption_barrier_of_the_by_product_eV": {"r²SCAN+rVV10": 0.34, "rev-vdW-DF2": 0.3, "optB88-vdW": 0.36, "HSE06-D3(BJ)": 0.34, "ωB97M-V": 0.31, "spread": "0.06 eV (18%)"}, "vibrations": "calculated and from the clean face and estimated", "log10_prefactor_per_second_at_250_C": 13.1, "notes_on_the_results": {"doubts": ["Its saddle wasn't followed down to the reactants and the products."]}}, "other_reactions": [{"equation": "O–[C₅H₁₃O₂Si]* + HfCl₄ → O–HfCl₃* + [C₅H₁₃O₂Si]Cl, where the inhibitor's group is in square brackets", "doubts": ["Some of these results are doubtful; see the notes after them."], "r²SCAN+rVV10": {"reaction_energy_with_the_by_product_in_the_gas_eV": -0.08}, "notes_on_the_results": {"doubts": ["Its saddle wasn't followed down to the reactants and the products."]}}]}}, "comparison": {"about": "These are calculated steps on ideal slabs, and no forecast of whether or where a film grows, even where the methods agree. A rule that we built on such steps called 22 of 50 published cases of selective deposition rightly (44%), where always saying “no selectivity” gets 25. What follows comes from the same states as the rates above. The precursor's uptake is how often an empty site gains it for at least a second. Where the bound molecule stays that long, every collision is assumed to count, less any that a calculated saddle before that state turns back. Otherwise it's the collisions times the chance of its likeliest reaction that leaves its central atom there. It has a range where a product can fall back or carry that atom off, or where the whole molecule, if it ignored its neighbours, would fill most sites but leaves within a second, as the further step that uses that state up takes a second or no time. Where r²SCAN+rVV10 has a by-product leave within that second, its calculated exit is the further step, and gives no range. By our own criterion the inhibitor stays where a lone molecule takes the layer's form within 100 s at 100 Pa, and then can't return to the gas within a second. A form that loses an H to a metal, or an acidic one to a bare metallic nitride's N or a metal's adsorbed O (whose hop to the metal is assumed), stays instead unless it's over 0.2 eV uphill in free energy, with that H adsorbed or gone as H₂ at 0.1 Pa, and always where we lack the H's energy. The layer is then taken to be complete, unless heat removes one of its molecules, or takes one over the top of a scission on a metal (other than a β hydrogen's), within a second, which may only thin it, and the precursor then has no rate. Nor has it where a form that wouldn't last crosses such a top, or loses one of two fragments other than H, sooner than it returns to the gas. Otherwise, where no form stays the surface is taken to be clean, though a few molecules may still break there, and where only another form does, whose layer wasn't calculated, the precursor has no rate. A layer is full by our own cut-off on what a further molecule gains, and a missing molecule's site is as it was before the inhibitor came. Further bonds, cross-links and reactions of a molecule's leftover ligands are left out, and only a few sorts of loss were searched. A form that has given off a by-product is assumed not to return, though on a hydroxylated oxide it might, by taking a neighbouring OH's proton.", "the_inhibitor's_fate": {"Co(0001)": {"note": "These leave out its decomposition, which has no calculated rate.", "r²SCAN+rVV10": ["stays unless it decomposes", "stays unless it decomposes", "stays only if its by-product can't return"], "rev-vdW-DF2": ["stays unless it decomposes", "has no known fate (its layer's energies and a lone molecule's disagree)", "has no known fate (its layer's energies and a lone molecule's disagree)"], "optB88-vdW": ["stays unless it decomposes", "stays only if its by-product can't return", "doesn't stay"]}, "SiO₂": {"r²SCAN+rVV10": ["reacts too slowly to stay", "reacts too slowly to stay", "reacts too slowly to stay"], "rev-vdW-DF2": ["reacts too slowly to stay", "reacts too slowly to stay", "reacts too slowly to stay"], "optB88-vdW": ["reacts too slowly to stay", "stays", "stays"], "HSE06-D3(BJ)": ["reacts too slowly to stay", "reacts too slowly to stay", "reacts too slowly to stay"], "ωB97M-V": ["reacts too slowly to stay", "reacts too slowly to stay", "reacts too slowly to stay"]}}, "log10_of_the_precursor's_uptake_on_Co(0001)_over_that_on_SiO₂": {"without the inhibitor": {"r²SCAN+rVV10": [0.0, 0.0, 0.0], "rev-vdW-DF2": [0.1, 0.4, "-1.3 to 1.0"], "optB88-vdW": [0.0, 0.0, "-2.0 to 0.1"], "spread": [0.1, 0.4, 2.0]}}, "at_250_C": {"the inhibitor": "By r²SCAN+rVV10, on Co(0001) the inhibitor stays unless it decomposes, and on SiO₂ it reacts too slowly to stay. On Co(0001) the layer's form lasts only if the H that it loses is carried off. On Co(0001) 2 of the layer's 2 molecules broke further as it was packed. On Co(0001) each of its molecules keeps a reactive group on its Si, whose further reactions are left out. On Co(0001) no rate is given for the layer's loss by heat or H₂O. On SiO₂ the inhibitor would react in about 10^3.2 s, so a longer dose or a slightly lower barrier would leave some of it. By rev-vdW-DF2, on Co(0001) it has no known fate (its layer's energies and a lone molecule's disagree). By optB88-vdW, on SiO₂ it stays.", "without the inhibitor": "By r²SCAN+rVV10, on Co(0001) the precursor binds by 2.2 eV and stays, and is assumed to be taken up at every collision, which is an upper limit, as any barrier on its way in is left out. On SiO₂ the precursor is taken up by reacting (O–H* + HfCl₄ → O–HfCl₃* + HCl), at about 10^4 s⁻¹. Its calculated uptake is within tenfold on the two by all 3 methods. It's over 1 s⁻¹ on both by all 3 methods."}}}